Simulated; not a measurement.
{"series": "Permittivity and gap: perovskite ATiO₃ with 1 Y for Ti and 1 F for O in 8 formula units, in the lowest arrangement found, stress-free", "what_changes": "A", "about": "These values are gathered from the members' own records, and the series may have further members that aren't given here. A pair of members is compared in the methods that have both. The methods disagree on it if two put it in opposite orders, each by more than any stated margin, and it's otherwise too close to tell if one is within that margin. Signs are counted likewise. A percentage is null where the mean size is within the margin. Agreement between methods doesn't show that they're right.", "quantities": [{"quantity": "1000 over the mean static permittivity", "methods_and_checks": [{"for": ["Ba"], "about": "DFT in VASP at 0 K, in small ordered cells, from structures that the learned potential PET-MAD proposed. Each functional has its own relaxations. A ferroelectric cell's permittivity is that of one frozen domain. So a dopant or strain that makes it more polar can lower it here, and yet raise it at room temperature, by bringing the Curie point nearer. No such permittivity has a check against measurements. Of the checks against measurements that bear on such cells, r²SCAN+rVV10 passed 2 and missed 3, as the members' records say. It missed the check of changes with doping and alloying. A doped cell is one arrangement in one shape of cell, either of which can decide the sign of a change."}, {"for": ["Ca"], "about": "DFT in VASP at 0 K, in small ordered cells, from structures that the learned potential PET-MAD proposed. Each functional has its own relaxations. A ferroelectric cell's permittivity is that of one frozen domain. So a dopant or strain that makes it more polar can lower it here, and yet raise it at room temperature, by bringing the Curie point nearer. No such permittivity has a check against measurements. Of the checks against measurements that bear on such cells, r²SCAN+rVV10 passed 2 and missed 3, as the members' records say. It missed the check of changes with doping and alloying. A doped cell is one arrangement in one shape of cell, either of which can decide the sign of a change. Undoped CaTiO₃'s permittivity in r²SCAN+rVV10 is about 290 to 590 along its axes, against a measured 170 at room temperature (quoted by Železný and others)."}, {"for": ["Sr"], "about": "DFT in VASP at 0 K, in small ordered cells, from structures that the learned potential PET-MAD proposed. Each functional has its own relaxations. A ferroelectric cell's permittivity is that of one frozen domain. So a dopant or strain that makes it more polar can lower it here, and yet raise it at room temperature, by bringing the Curie point nearer. No such permittivity has a check against measurements. Of the checks against measurements that bear on such cells, r²SCAN+rVV10 passed 2 and missed 3, as the members' records say. It missed the check of changes with doping and alloying. A doped cell is one arrangement in one shape of cell, either of which can decide the sign of a change. Undoped SrTiO₃ is slightly ferroelectric here in r²SCAN+rVV10 and PBEsol, but not in the LDA, so a change that undoes this can raise its permittivity. The real crystal isn't polar even when cold, because of its ions' quantum motion, which is left out here."}], "members": [{"member": "Ba", "note": "By formal charges, its ions' shifts give a polarisation in µC/cm² of 22 in r²SCAN+rVV10, 22.4 in PBEsol and 19.6 in the LDA. Its own record lists a doubt.", "r²SCAN+rVV10": 32.6, "PBEsol": 29.0, "LDA": 24.3}, {"member": "Ca", "note": "By formal charges, its ions' shifts give a polarisation in µC/cm² of 9.4 in r²SCAN+rVV10, 9.6 in PBEsol and 7.5 in the LDA. Its own record lists a doubt.", "r²SCAN+rVV10": 13.5, "PBEsol": 12.4, "LDA": 14.2}, {"member": "Sr", "note": "By formal charges, its ions' shifts give a polarisation in µC/cm² of 19.2 in r²SCAN+rVV10, 21.5 in PBEsol and 18.3 in the LDA. Its own record lists a doubt.", "r²SCAN+rVV10": 16.4, "PBEsol": 17.6, "LDA": 15.9}], "agreement": {"margin": 0.4, "all methods": {"on_each_member's_sign": {"agree": 3, "disagree": 0}, "on_each_pair's_order": {"agree": 3, "disagree": 0}}, "PBEsol against r²SCAN+rVV10": {"on_each_member's_sign": {"agree": 3, "disagree": 0}, "on_each_pair's_order": {"agree": 3, "disagree": 0}, "mean_difference": -1.17, "mean_absolute_difference_as_percent_of_the_mean_size": 9.4, "mean_absolute_difference_in_changes_between_members_as_percent_of_their_mean_size": 25.1}, "LDA against r²SCAN+rVV10": {"on_each_member's_sign": {"agree": 3, "disagree": 0}, "on_each_pair's_order": {"agree": 3, "disagree": 0}, "mean_difference": -2.7, "mean_absolute_difference_as_percent_of_the_mean_size": 15.2, "mean_absolute_difference_in_changes_between_members_as_percent_of_their_mean_size": 47.1}}}, {"quantity": "the permittivity between fields of ±1 MV/cm along the most polarisable axis", "methods_and_checks": ["DFT in VASP at 0 K, in small ordered cells, from structures that the learned potential PET-MAD proposed. Each functional has its own relaxations. Of the checks against measurements that bear on such cells, r²SCAN+rVV10 passed none and missed 1, as the members' records say. A doped cell is one arrangement in one shape of cell, either of which can decide the sign of a change."], "members": [{"member": "Ba", "note": "Its own record lists a doubt.", "r²SCAN+rVV10": 37.1, "PBEsol": 44.1, "LDA": 93.8}, {"member": "Ca", "note": "The field switches it in PBEsol. Its own record lists a doubt.", "r²SCAN+rVV10": 106.0, "PBEsol": 156.0, "LDA": 126.0}, {"member": "Sr", "note": "The field switches it in r²SCAN+rVV10. Its own record lists a doubt.", "r²SCAN+rVV10": 199.0, "PBEsol": 199.0, "LDA": 170.0}], "agreement": {"margin": 5.1, "all methods": {"on_each_member's_sign": {"agree": 3, "disagree": 0}, "on_each_pair's_order": {"agree": 3, "disagree": 0}}, "PBEsol against r²SCAN+rVV10": {"on_each_member's_sign": {"agree": 3, "disagree": 0}, "on_each_pair's_order": {"agree": 3, "disagree": 0}, "mean_difference": 19.0, "mean_absolute_difference_as_percent_of_the_mean_size": 16.7, "mean_absolute_difference_in_changes_between_members_as_percent_of_their_mean_size": 30.9}, "LDA against r²SCAN+rVV10": {"on_each_member's_sign": {"agree": 3, "disagree": 0}, "on_each_pair's_order": {"agree": 3, "disagree": 0}, "mean_difference": 15.9, "mean_absolute_difference_as_percent_of_the_mean_size": 30.9, "mean_absolute_difference_in_changes_between_members_as_percent_of_their_mean_size": 52.9}}}, {"quantity": "the gap, in eV", "methods_and_checks": ["DFT in VASP at 0 K, in small ordered cells, from structures that the learned potential PET-MAD proposed. Each functional has its own relaxations, but for the hybrids and any G₀W₀, which are on the r²SCAN+rVV10 structures. Of the checks against measurements that bear on such cells, HSE06 passed 1 and missed none, as the members' records say. A doped cell is one arrangement in one shape of cell, either of which can decide the sign of a change."], "members": [{"member": "Ba", "note": "Its own record lists a doubt.", "r²SCAN+rVV10": 2.75, "PBEsol": 2.36, "LDA": 2.21, "HSE06": 3.93, "dielectric-dependent hybrid": 4.12}, {"member": "Ca", "note": "Its own record lists a doubt.", "r²SCAN+rVV10": 2.93, "PBEsol": 2.56, "LDA": 2.47, "HSE06": 4.11, "dielectric-dependent hybrid": 4.23}, {"member": "Sr", "note": "Its own record lists a doubt.", "r²SCAN+rVV10": 2.64, "PBEsol": 2.31, "LDA": 2.2, "HSE06": 3.79, "dielectric-dependent hybrid": 3.95}], "agreement": {"margin": 0.02, "all methods": {"on_each_member's_sign": {"agree": 3, "disagree": 0}, "on_each_pair's_order": {"agree": 2, "disagree": 0, "too_close_to_tell": 1}}, "PBEsol against r²SCAN+rVV10": {"on_each_member's_sign": {"agree": 3, "disagree": 0}, "on_each_pair's_order": {"agree": 3, "disagree": 0}, "mean_difference": -0.363, "mean_absolute_difference_as_percent_of_the_mean_size": 13.1, "mean_absolute_difference_in_changes_between_members_as_percent_of_their_mean_size": 20.7}, "LDA against r²SCAN+rVV10": {"on_each_member's_sign": {"agree": 3, "disagree": 0}, "on_each_pair's_order": {"agree": 2, "disagree": 0, "too_close_to_tell": 1}, "mean_difference": -0.48, "mean_absolute_difference_as_percent_of_the_mean_size": 17.3, "mean_absolute_difference_in_changes_between_members_as_percent_of_their_mean_size": 34.5}, "HSE06 against r²SCAN+rVV10": {"on_each_member's_sign": {"agree": 3, "disagree": 0}, "on_each_pair's_order": {"agree": 3, "disagree": 0}, "mean_difference": 1.17, "mean_absolute_difference_as_percent_of_the_mean_size": 42.2, "mean_absolute_difference_in_changes_between_members_as_percent_of_their_mean_size": 10.3}, "dielectric-dependent hybrid against r²SCAN+rVV10": {"on_each_member's_sign": {"agree": 3, "disagree": 0}, "on_each_pair's_order": {"agree": 3, "disagree": 0}, "mean_difference": 1.33, "mean_absolute_difference_as_percent_of_the_mean_size": 47.8, "mean_absolute_difference_in_changes_between_members_as_percent_of_their_mean_size": 24.1}}}]}